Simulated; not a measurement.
{"formula": "Mn3Fe3Te2O16", "space_group": "P1", "property": "effective masses", "method": {"name": "r²SCAN+U without spin–orbit coupling or phonons, as the bare bands' conductivity masses, averaged over each edge's carriers at 300 K", "program": "The DFT code and BoltzTraP2 26.3.1"}, "notes": ["A carrier's mass is the harmonic mean over directions.", "The distance to the next band is the least at one k-point, among the states within 0.1 eV of the edge.", "A density-of-states mass is that of one band with both spins which would hold as many carriers.", "The moments are held in their order, which a real crystal may have lost at 300 K. Another order, even of nearly the same energy, can halve or double a heavy mass.", "Values are capped at 50 mₑ. A heavier mass is only rough, and the interpolation's noise can make it far too light.", "These masses can depend strongly on the U, and with the same U two codes differed by a quarter in one of our tests. Real carriers in such a crystal may hop as small polarons, which are left out.", "Coordinates of k are in the reciprocal axes of the conventional cell.", "The remaining notes are on the crystal's structure and ground state.", "In our tests on oxides, the gap in r²SCAN with a U missed measured ones by 0.5 eV on average, and was about as often too wide as too narrow.", "r²SCAN+U can choose the wrong magnetic order, or give one to a crystal that really has none."], "caution": "Some of these results are doubtful; see the notes after them.", "values": {"electron_mass_mₑ": 2.5, "electron_masses_by_direction_mₑ": {"at 3° from a": 1.6, "at 3° from the normal to the ac plane": 1.9, "normal to the ab plane": 41}, "electron_density_of_states_mass_mₑ": 2.5, "effective_density_of_conduction_states_at_300_K_per_cm3": 1e+20, "conduction_bottom_at": "zone-boundary point k = (0.5, −0.5, 0.5)", "distance_to_the_next_conduction_band_of_its_spin_eV": 0.64, "distance_to_the_conduction_bottom_of_the_other_spin_eV": 0.03, "hole_mass_mₑ": 4.6, "hole_masses_by_direction_mₑ": {"along [110]": 1.7, "at 11° from [1−10]": 19, "at 11° from the normal to the ab plane": "over 50"}, "hole_density_of_states_mass_mₑ": 6.7, "effective_density_of_valence_states_at_300_K_per_cm3": 4.4e+20, "valence_top_at": "zone-boundary point k = (0.5, −0.5, 0)", "distance_to_the_next_valence_band_of_its_spin_eV": 0.14, "distance_to_the_valence_top_of_the_other_spin_eV": 0.5}, "structure": {"cell": {"a": 5.883, "b": 5.925, "c": 9.127, "alpha": 91.4, "beta": 90.98, "gamma": 119.55}, "sites": [["Mn", "1a", 0, 0, 0], ["Mn", "1a", 0.009, 0.5078, 0.0051], ["Mn", "1a", 0.181, 0.3374, 0.5047], ["Fe", "1a", 0.4994, 0.0099, 0.0052], ["Fe", "1a", 0.6752, 0.8297, 0.5043], ["Fe", "1a", 0.6768, 0.336, 0.5007], ["Te", "1a", 0.1676, 0.8228, 0.2813], ["Te", "1a", 0.5, 0.5044, 0.7813], ["O", "1a", 0.012, 0.9859, 0.3937], ["O", "1a", 0.0197, 0.5118, 0.3947], ["O", "1a", 0.146, 0.8166, 0.9055], ["O", "1a", 0.1871, 0.3581, 0.8909], ["O", "1a", 0.2996, 0.1078, 0.1458], ["O", "1a", 0.3061, 0.674, 0.135], ["O", "1a", 0.342, 0.6325, 0.6351], ["O", "1a", 0.3437, 0.2099, 0.6372], ["O", "1a", 0.488, 0.9835, 0.3912], ["O", "1a", 0.4839, 0.4839, 0.4012], ["O", "1a", 0.6555, 0.8249, 0.8915], ["O", "1a", 0.6583, 0.3444, 0.8946], ["O", "1a", 0.7862, 0.6409, 0.648], ["O", "1a", 0.8536, 0.1834, 0.0921], ["O", "1a", 0.8596, 0.1781, 0.5935], ["O", "1a", 0.8709, 0.6516, 0.1423]], "relaxed_in": "r²SCAN+U (U = 1.7 eV on Mn and 2.5 eV on Fe)", "starting_structure": "a calculated one from the Alexandria database"}, "ground_state": {"method": "r²SCAN+U", "program": "dft", "energy_above_hull_meV_per_atom": 106, "magnetic_order": "ferrimagnetic", "kind_of_order_is_decided_in_this_method": false}, "notes_on_the_results": {"notes": ["Holes, whose edge lies at the zone-boundary point k = (0.5, −0.5, 0): 1.72 mₑ along [110], 19.0 at 11° from [1−10] and 64 at 11° from the normal to the ab plane, with a harmonic mean of 4.61. Their density-of-states mass, that of one band with both spins which would hold as many carriers as all their valleys do, is 6.71 mₑ. At the edge's own wavevector, the next band of its spin lies 0.56 eV lower. Among the states within 0.1 eV of the edge, that vertical distance falls to about 0.14 eV. The other spin's edge lies about 0.50 eV lower.", "The gap of these bands, 1.01 eV, is well under HSE06's, 2.19, but HSE06 can overstate the gaps of such compounds, so either may be the nearer.", "The remaining notes are on the crystal's structure and ground state.", "The magnetic order is undecided, since the lowest states are too close to rank with confidence.", "The gap depends on the order: in r²SCAN+U and on the same k-points, another state, with opposed spins and no net moment, has a gap that is 0.09 eV narrower."], "on_the_method": {"known_error": "We have no test on magnets or on bands as narrow as its holes', whose masses depend strongly on the functional and the U, and whose real carriers often hop as small polarons."}}, "run_times": {"this_property": ["r²SCAN+U single point with band energies, 6 runs (24 atoms, 168 k-points, spin-polarised): from 63 s (bands at 1 k-point) to 3.6 min (bands at 320 k-points) on 16 vCPUs (AMD EPYC), summing to 14 min.", "BoltzTraP2, band interpolation and Boltzmann transport (24 atoms, 4 bands, 609 irreducible k-points): 10 s on 4 vCPUs (AMD EPYC).", "Together these used 3.9 vCPU-hours."]}}